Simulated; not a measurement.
{"formula": "C12H8FeMoN2O4", "space_group": "P2_1/m", "property": "lattice thermal conductivity", "of": {"temperature_K": 600}, "method": {"name": "the phonons' Boltzmann equation with three-phonon, four-phonon and isotope scattering but none by spins, and wave-like tunnelling between branches, on forces from r²SCAN+rVV10", "program": "The DFT code, phono3py 4.13 and FourPhonon 1.3, with our own scripts for the force constants", "known_error": "In our tests near 300 K, some in PBEsol, crystals that were too anharmonic for this method or had imaginary modes came out at 0.3 to 4 times the measured value."}, "notes": ["The forces are those of the ferromagnetic state that was calculated, at 0 K. Heat that the spins carry is left out, and so is their scattering of phonons. That scattering would lower the lattice's part, above all where the spins are disordered. In our test at 300 K, MnF₂, MnO and MnTe, and NiO and Fe₂O₃ with a U, came out at 0.7 to 1.4 times their measured conductivities, but Cr₂O₃ at 3.4 times.", "An element's sites are numbered in the order in which the structure lists them.", "Wavevectors q are in the reciprocal axes of the conventional cell.", "The remaining notes are on the crystal's structure and ground state.", "Without a U, the gap in r²SCAN+rVV10 of a compound with moments on an open d shell can be several times too narrow.", "r²SCAN+rVV10 can choose the wrong magnetic order, or give one to a crystal that really has none."], "caution": "Some of these results are doubtful; see the notes after them.", "structure": {"cell": {"a": 8.791, "b": 6.303, "c": 10.484, "beta": 100.61}, "sites": [["N", "2e", 0.0682, 0.25, 0.3885], ["N", "2e", 0.1436, 0.25, 0.1556], ["H", "2e", 0.1225, 0.25, 0.8341], ["H", "2e", 0.1308, 0.25, 0.5874], ["H", "2e", 0.3087, 0.25, 0.0387], ["H", "2e", 0.5566, 0.25, 0.1925], ["H", "2e", 0.6261, 0.25, 0.9759], ["H", "2e", 0.6403, 0.25, 0.4366], ["H", "2e", 0.8356, 0.25, 0.8389], ["H", "2e", 0.8593, 0.25, 0.6262], ["Fe", "2e", 0.2885, 0.25, 0.34], ["Mo", "2e", 0.4975, 0.25, 0.6831], ["C", "2e", -0.0096, 0.25, 0.1597], ["C", "2e", 0.0332, 0.25, 0.5071], ["C", "2e", 0.0782, 0.25, 0.924], ["C", "2e", 0.1856, 0.25, 0.0402], ["C", "2e", 0.6768, 0.25, 0.1818], ["C", "2e", 0.7158, 0.25, 0.0622], ["C", "2e", 0.7598, 0.25, 0.4231], ["C", "2e", 0.7926, 0.25, 0.2969], ["C", "2e", 0.874, 0.25, 0.0477], ["C", "2e", 0.881, 0.25, 0.5278], ["C", "2e", 0.9222, 0.25, 0.9272], ["C", "2e", 0.9499, 0.25, 0.2847], ["O", "2e", 0.3747, 0.25, 0.7929], ["O", "2e", 0.3854, 0.25, 0.5227], ["O", "4f", 0.3837, 0.5169, 0.2946]], "relaxed_in": "r²SCAN+rVV10", "starting_structure": "a measured one from the Crystallography Open Database"}, "values": {"conductivity_W_per_m_K": null}, "ground_state": {"method": "r²SCAN+rVV10", "program": "dft", "energy_above_hull_meV_per_atom": 173, "magnetic_order": "ferromagnetic", "kind_of_order_is_decided_in_this_method": false}, "notes_on_the_results": {"notes": ["The conductivity isn't settled, since the calculation gives its phonons a mean width of 16.5% of their frequencies, counting none as over 100%, which is too wide for the method, whose limit is 8%. That width may be the method's error, since the crystal has stiff bonds, with phonons up to 3189 cm⁻¹, and where such bonds swing, as in a molecular ion, this method can overstate four-phonon scattering. Without four-phonon scattering, whose calculated rates are unsure once they are so high, the mean width would be 3.6%. The fitted force constants give no imaginary phonon.", "Much of the heat would pass by tunnelling between modes, which this method overestimates in a crystal of weakly bound layers, chains or molecules. The solution itself came to 1.62 W/(m K), as a mean over directions. That and the figures below may be far off, and count as no values. In our tests, crystals that were too anharmonic mostly came out at 0.4 to 0.9 times their measured conductivities, but CuI at 4 times. The force constants were fitted to the forces in 70 randomly displaced supercells, with Born charges found by perturbation theory with PBEsol+U, on the crystal as relaxed in that, with a U of 3.5 eV on Fe and 4.38 eV on Mo.", "By direction, the solution came to 2.30 W/(m K) along a, 0.43 along b and 2.13 along c. The lowest isn't settled, since much of it is tunnelling between modes, which this method overestimates across weakly bound layers or chains. The middle principal value, 2.13, may be too high, since 93% of it is tunnelling between modes, which this method overestimates across weakly bound chains or molecules.", "The heat capacity is 2.74 MJ/(m³ K). In displacements as large as classical thermal motion's, the cubic forces are 18% of the harmonic ones. The strongest bonds set that figure, which says little of a loosely held atom. Over all the modes, most of which carry little heat, the phonons' widths are on average 16.5% of their frequencies, and would be 3.6% without four-phonon scattering. Four-phonon collisions make 40% of the scattering of those that carry the heat.", "Half of the heat is carried by phonons below 31 cm⁻¹, and nine tenths below 180, in a spectrum that reaches 3189 and whose widest gap runs from 1643 to 3152. Half is carried by free paths of over 2.9 nm, in modes that hold 0.35% of the heat capacity. Half is carried by phonons that are faster than 2.0 km/s, and half by those that live longer than 1.9 ps. These medians follow whichever modes still carry the heat, so more scattering can raise them.", "By frequency, in steps of 50 cm⁻¹ from zero, the shares of the heat are 66, 14, 7, 4, 2, 1, 0, 0 and 1%, with 5% above 450. By branch, counted from the lowest at each wavevector, the first 6 carry 23, 27, 9, 7, 3 and 1%, and the other 162 together 31%.", "These are the 8 modes with the largest shares of the heat on this mesh of 75 wavevectors, each with its number of equivalent wavevectors, its frequency, speed and lifetime, and their joint share: branch 2 at q = (1/5, 0, −1/3), ×2, 26 cm⁻¹, 2.5 km/s, 5.3 ps, 6.9%; branch 2 at q = (1/5, 1/5, 0), ×4, 31 cm⁻¹, 2.5 km/s, 2.9 ps, 6.1%; branch 1 at q = (0, 0, 1/3), ×2, 9 cm⁻¹, 1.4 km/s, 12 ps, 5.3%; branch 2 at q = (0, 0, 1/3), ×2, 27 cm⁻¹, 3.0 km/s, 2.3 ps, 5.0%; branch 1 at q = (1/5, 1/5, 0), ×4, 27 cm⁻¹, 2.4 km/s, 2.2 ps, 4.7%; branch 2 at q = (1/5, 0, 0), ×2, 23 cm⁻¹, 2.8 km/s, 4.0 ps, 4.6%; branch 4 at q = (0, 0, 1/3), ×2, 38 cm⁻¹, 2.5 km/s, 2.5 ps, 3.8%; branch 3 at q = (1/5, 0, 0), ×2, 31 cm⁻¹, 3.6 km/s, 1.9 ps, 3.5%. The modes nearest Γ also stand for the longer waves that the mesh misses, so their shares, and those of the lowest frequencies, depend on the mesh. The four-phonon rates are sampled at random, so the lifetime and share of a mode that is scattered mostly that way can be far off.", "It would be 15% higher without four-phonon scattering, the same with one isotope of each element, and the same by relaxation times. Tunnelling between modes gives 89% of it, or 1.4 W/(m K), which is left out of the shares of the heat above. Our own correction for the longest sound waves, which phono3py's mesh samples poorly, gives 2% of the conductivity. In grains of 100 nm, whose walls scatter every phonon, it is 1.61 W/(m K), or 99% as much. That includes 1.4 W/(m K) of tunnelling, which was calculated again with the walls' scattering added to the modes' widths. Of the heat in those grains, tunnelling aside, half is carried below 35 cm⁻¹ and nine tenths below 190, and the lowest three branches carry 57%. Tunnelling isn't calculated again for the mean values without four-phonon scattering and with one isotope of each element, but is held at 1.4 W/(m K).", "By the fitted force constants, the lowest optical mode at Γ is 42 cm⁻¹, moving the atoms mostly along b, with 81% of its kinetic energy on C (14% on C10 and 14% on C11); and the lowest mode of the waves that double the cell, at q = (0, 0, 1/2), is 10 cm⁻¹, moving the atoms mostly along b, with 38% of its kinetic energy on C, 23% on Mo, 16% on O and 13% on Fe. Under 40 cm⁻¹ the fit can be off by tens of cm⁻¹, and can hide a weak instability. A mode can be low because its atoms are heavy, so these shares needn't show which atom is held most loosely.", "At 600 K its phonons are strongly damped. Heat then also shifts their frequencies, which is left out, and can change the value by a third or more. The widths and the four-phonon share may be too high, and the conductivity too low, since the crystal has stiff bonds, with phonons up to 3189 cm⁻¹, and where such bonds swing, as in a molecular ion, this method can overstate four-phonon scattering. Hydrogen's zero-point motion is large, and its effect on the force constants is left out. In our test, r²SCAN gave LiH 1.5 times its measured conductivity, and NaH 3 times a pressed pellet's.", "In its harmonic spectrum, by frozen waves, a mode at Γ or on the zone's boundary is too soft, beside the calculation's noise, to be sure of its frequency or that it's real.", "The remaining notes are on the crystal's structure and ground state.", "The crystal's relaxation moved far from the starting structure.", "Its volume ends 6% smaller than in the measured structure from which it began. The calculation leaves out thermal and zero-point expansion.", "The magnetic order is undecided, since the lowest states are too close to rank with confidence."]}, "run_times": {"this_property": ["Drawing of randomly displaced supercells: 10 s on 4 vCPUs (Intel Xeon).", "r²SCAN+rVV10 single point, 74 runs (spin-polarised): from 46 s (168 atoms, 6 k-points) to 6.3 min (280 atoms, 9 k-points) on 16 vCPUs, summing to 2.7 h.", "PBEsol+U single point, 2 runs (56 atoms, 18 k-points, spin-polarised): 23 to 34 s each on 16 vCPUs (Intel Xeon).", "PBEsol+U search for the lowest filling of the orbitals (56 atoms, 9 k-points, spin-polarised, light settings): 8.0 min on 4 vCPUs (Intel Xeon).", "PBEsol+U relaxation, 2 runs (56 atoms, spin-polarised): 64 s (60 k-points, 2 steps) and 77 s (18 k-points, 12 steps) on 16 vCPUs (Intel Xeon).", "PBEsol+U single point with band energies, 4 runs (56 atoms, 60 k-points, spin-polarised): from 31 s (bands at 10 k-points) to 78 s (bands at 44 k-points) on 16 vCPUs (Intel Xeon), summing to 4.0 min.", "PBEsol+U DFPT permittivity and Born charges with their ground state (56 atoms, 40 k-points, 96-point k-mesh for the field's response in a reduced basis, spin-polarised): 13 min on 32 vCPUs (Intel Xeon).", "phono3py and FourPhonon, phonon Boltzmann transport with three-phonon scattering and randomly sampled four-phonon processes, after a fit of force constants to given forces (56 atoms, 75 three-phonon q-points): 31 min on 32 vCPUs (Intel Xeon).", "Together these used 69 vCPU-hours."]}}